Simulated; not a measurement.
{"material": "amorphous Si₆₈Al₁₈P₁₄ oxide", "family": "silicate glasses and oxynitrides", "design": {"base": "Si", "second": "P", "second_percent": 14, "third": "Al", "third_percent": 18, "fourth": null, "fourth_percent": 0, "nitrogen": 0}, "nominal_atomic_percent": {"Al": 6.04, "O": 66.44, "P": 4.7, "Si": 22.82}, "method": "One cell of this glass, which learned potentials quenched from the melt and DFT then relaxed. One cell's values scatter about the glass's. Springs kept the hot anions from pairing. So fast a quench leaves more disorder than a real glass has, and the composition may really crystallise or unmix. VASP then calculated the cells in r²SCAN+rVV10 at one k-point, without spin. A cell counts as relaxed if no force is over 0.15 eV/Å. A learned potential proposes how the ions follow a strain or a field, and directions in which it slides are pinned. That can leave one cell's modulus a fifth too high. The moduli are Voigt's averages, an upper bound. Neighbours are counted within 1.32 times the cation's usual distance to its three nearest anions, and their means are over the cations. The mean bond length averages each kind of bond's median. The formation energy is from the elements' crystals and molecules, whose runs had their own cutoff and k-meshes, with no correction. The electrons' responses are plain r²SCAN's. The spectrum is of independent electrons on a finer mesh, with the empty bands raised by HSE06's shift. Tauc's line is fitted where α is 30,000 to 200,000 per cm, and no gap is given where it ends well below the cells' lowest transitions. The index is at 633 nm, from ε∞ in a finite field, with that spectrum's dispersion.", "check_against_measurements": {"summary": "Against measurements on dense films and bulk glasses of oxides and oxynitrides, this method's mean error, and its root-mean-square error in a change, were: density 1% low and 5% (45 cases); Young's modulus 18% low and 21% (29 cases); index 1% high and 3% (34 cases); dielectric constant κ 3% low and 37% (76 cases); Tauc gap 13% low and 23% (31 cases, and 1 with no value). Over amorphous materials of all sorts, they were 1% high and 2% for 50 bond lengths, and 1% high and 13% for 53 coordination numbers. No formation energy or thermal conductivity was compared.", "properties": {"density": {"bar": "met", "least_change_taken_as_resolved": "12%"}, "Young's modulus": {"bar": "missed, with an error in a change of 21% (23% among films), against a bar of 11% and 64% for predicting no change", "least_change_taken_as_resolved": "26%"}, "refractive index": {"bar": "missed, with an error in a change of 4.1% among films, against a bar of 3.5% and 19% for predicting no change", "least_change_taken_as_resolved": "7%"}, "dielectric constant κ": {"bar": "missed, with an error in a change of 37% (45% among films), against a bar of 15% and 90% for predicting no change", "least_change_taken_as_resolved": "57%"}, "Tauc gap": {"bar": "missed, with an error in a change of 23%, against a bar of 9% and 39% for predicting no change", "least_change_taken_as_resolved": "26%"}, "mean bond length": {"bar": "missed, with an error in a change of 2.7% among films, against a bar of 2% and 22% for predicting no change", "least_change_taken_as_resolved": "4%"}, "mean coordination number": {"bar": "missed, with an error in a change of 13% (15% among films), against a bar of 10% and 69% for predicting no change", "least_change_taken_as_resolved": "17%"}}}, "atoms_in_the_cell": {"Al": 7, "O": 69, "P": 5, "Si": 23}, "density_g_per_cm3": 2.28, "youngs_modulus_gpa": 65.664, "mean_coordination": 4.0, "mean_bond_length_angstrom": 1.637, "formation_energy_ev_per_atom": -2.887, "static_dielectric_constant": 4.38, "refractive_index": 1.48, "tauc_gap_ev": 7.194, "bulk_modulus_gpa": 42.356, "shear_modulus_gpa": 26.443, "electronic_dielectric_constant": 2.167, "hse06_gap_between_levels_at_gamma_ev": 6.134, "failures": [], "structure_from_the_learned_potential": {"cubic_cell_side_angstrom": 11.51, "positions_angstrom": {"Al": [[8.002, 1.47, 11.367], [8.36, 9.855, 5.304], [3.614, 8.975, 8.426], [8.728, 11.352, 7.401], [11.394, 4.4, 9.875], [1.07, 6.714, 7.676], [3.426, 7.216, 5.888]], "O": [[9.598, 0.941, 8.26], [4.386, 5.752, 5.929], [5.083, 1.124, 9.004], [9.796, 0.694, 3.389], [4.917, 5.762, 10.607], [4.346, 10.705, 5.017], [6.601, 1.926, 7.236], [8.926, 2.814, 0.377], [7.265, 1.07, 3.684], [0.846, 3.188, 10.721], [3.394, 10.49, 9.252], [7.14, 11.285, 8.19], [2.939, 1.315, 4.116], [11.149, 4.122, 4.638], [6.649, 9.885, 5.616], [0.637, 5.648, 8.961], [3.115, 10.144, 0.479], [7.092, 6.463, 5.85], [6.598, 7.25, 9.571], [2.671, 7.74, 7.43], [11.415, 8.05, 7.592], [5.58, 7.903, 0.309], [10.423, 9.604, 10.563], [8.97, 9.577, 1.189], [2.55, 7.577, 4.468], [2.281, 7.957, 1.955], [3.633, 5.876, 2.554], [9.46, 7.421, 5.986], [8.914, 7.687, 8.531], [10.215, 3.446, 9.015], [9.243, 9.71, 6.902], [6.34, 4.055, 5.881], [0.545, 1.529, 8.669], [1.426, 9.368, 10.193], [0.041, 7.395, 11.285], [4.834, 8.228, 5.328], [8.254, 5.068, 1.633], [4.224, 7.872, 9.618], [4.824, 3.579, 8.099], [7.319, 1.816, 9.718], [1.268, 5.755, 6.138], [1.268, 5.666, 3.404], [5.48, 4.416, 1.355], [8.889, 5.872, 3.992], [4.988, 3.181, 10.7], [10.116, 5.088, 11.221], [9.189, 4.755, 6.269], [4.211, 3.399, 3.426], [2.846, 2.402, 9.288], [8.857, 2.593, 4.835], [7.89, 9.477, 10.249], [4.759, 9.718, 7.264], [0.641, 9.685, 1.144], [8.906, 9.323, 3.821], [2.187, 3.582, 4.886], [9.066, 0.196, 11.092], [6.814, 10.212, 2.512], [8.814, 7.208, 11.085], [7.645, 7.608, 2.394], [4.291, 2.457, 5.778], [2.598, 10.451, 2.996], [5.907, 5.414, 3.749], [4.902, 0.402, 2.742], [10.768, 2.557, 6.62], [1.791, 0.546, 10.777], [6.804, 0.996, 1.032], [8.594, 0.175, 5.58], [10.096, 6.792, 1.826], [7.273, 4.582, 10.864]], "P": [[3.395, 2.728, 4.543], [8.726, 1.144, 4.265], [5.167, 9.609, 5.816], [5.305, 7.303, 10.515], [6.579, 1.119, 8.609]], "Si": [[1.051, 4.886, 4.812], [10.008, 3.516, 5.607], [5.503, 3.05, 6.752], [8.04, 7.92, 9.859], [5.702, 4.51, 11.27], [8.667, 6.361, 2.494], [4.386, 2.613, 9.338], [2.477, 10.593, 10.537], [4.811, 4.836, 2.732], [0.246, 9.016, 11.21], [6.489, 0.286, 2.401], [8.628, 4.338, 0.242], [10.195, 6.692, 0.222], [2.185, 9.555, 1.678], [8.651, 6.108, 5.555], [2.413, 6.816, 3.093], [9.044, 10.155, 11.194], [8.073, 9.18, 2.451], [3.71, 11.391, 3.668], [10.638, 2.145, 8.2], [1.447, 1.918, 9.956], [9.873, 8.194, 7.349], [5.862, 5.53, 5.369]]}}, "structure_relaxed_by_dft": {"cubic_cell_side_angstrom": 11.51, "positions_angstrom": {"Al": [[8.009, 1.469, 11.368], [8.372, 9.842, 5.294], [3.618, 8.971, 8.418], [8.721, 11.351, 7.381], [11.395, 4.405, 9.888], [1.08, 6.705, 7.673], [3.435, 7.236, 5.878]], "O": [[9.586, 0.95, 8.238], [4.393, 5.774, 5.919], [5.091, 1.124, 9.007], [9.65, 0.669, 3.295], [4.92, 5.773, 10.623], [4.387, 10.735, 5.019], [6.603, 1.93, 7.244], [8.932, 2.815, 0.371], [7.182, 1.107, 3.728], [0.838, 3.182, 10.732], [3.397, 10.485, 9.246], [7.138, 11.289, 8.182], [2.956, 1.322, 4.121], [11.144, 4.103, 4.619], [6.664, 9.86, 5.624], [0.657, 5.644, 8.973], [3.119, 10.136, 0.48], [7.102, 6.473, 5.866], [6.594, 7.249, 9.565], [2.675, 7.738, 7.422], [11.426, 8.045, 7.609], [5.582, 7.924, 0.293], [10.429, 9.596, 10.563], [8.964, 9.57, 1.18], [2.517, 7.567, 4.482], [2.292, 7.95, 1.958], [3.638, 5.874, 2.583], [9.483, 7.411, 5.992], [8.909, 7.692, 8.52], [10.216, 3.454, 9.026], [9.257, 9.713, 6.895], [6.342, 4.062, 5.882], [0.536, 1.529, 8.682], [1.43, 9.363, 10.193], [0.043, 7.392, 11.291], [4.816, 8.253, 5.279], [8.255, 5.064, 1.635], [4.227, 7.869, 9.61], [4.829, 3.579, 8.109], [7.324, 1.808, 9.722], [1.238, 5.732, 6.147], [1.261, 5.658, 3.399], [5.479, 4.413, 1.362], [8.879, 5.881, 3.993], [4.989, 3.182, 10.706], [10.116, 5.087, 11.223], [9.189, 4.745, 6.264], [4.231, 3.405, 3.45], [2.846, 2.396, 9.302], [8.863, 2.574, 4.83], [7.893, 9.478, 10.24], [4.765, 9.697, 7.251], [0.647, 9.68, 1.15], [8.921, 9.284, 3.821], [2.196, 3.586, 4.885], [9.074, 0.197, 11.081], [6.835, 10.235, 2.541], [8.815, 7.201, 11.072], [7.626, 7.612, 2.378], [4.286, 2.468, 5.792], [2.617, 10.437, 3.008], [5.929, 5.422, 3.749], [4.886, 0.399, 2.712], [10.775, 2.568, 6.627], [1.793, 0.538, 10.778], [6.82, 1.008, 1.04], [8.588, 0.166, 5.559], [10.084, 6.8, 1.826], [7.274, 4.59, 10.865]], "P": [[3.401, 2.735, 4.551], [8.664, 1.142, 4.251], [5.178, 9.612, 5.803], [5.306, 7.307, 10.509], [6.587, 1.122, 8.61]], "Si": [[1.042, 4.876, 4.808], [10.007, 3.506, 5.597], [5.507, 3.057, 6.756], [8.038, 7.92, 9.852], [5.703, 4.513, 11.277], [8.653, 6.366, 2.494], [4.386, 2.609, 9.344], [2.484, 10.586, 10.537], [4.821, 4.837, 2.745], [0.251, 9.011, 11.216], [6.48, 0.304, 2.41], [8.632, 4.338, 0.243], [10.193, 6.69, 0.223], [2.196, 9.549, 1.687], [8.658, 6.108, 5.559], [2.406, 6.809, 3.1], [9.049, 10.156, 11.189], [8.075, 9.181, 2.453], [3.719, 11.398, 3.67], [10.632, 2.152, 8.203], [1.445, 1.912, 9.967], [9.884, 8.198, 7.35], [5.874, 5.541, 5.371]]}}, "run_times": ["melt and quench on the learned potential PET-MAD-S 1.6 (with VASP's single points, to correct its pressure), 6 runs (98 to 104 atoms): 2,815 to 5,354 s each on 4 vCPUs (AMD EPYC, Intel Xeon).", "r²SCAN+rVV10 relaxation in VASP, 6 runs (98 to 104 atoms): 199 to 498 s each on 16 vCPUs (AMD EPYC, Intel Xeon).", "r²SCAN response to a field in VASP, 4 runs (98 to 104 atoms): 807 to 1,874 s each on 16 vCPUs (AMD EPYC, Intel Xeon).", "r²SCAN response to a field in VASP (again, by damped steps, as the Born charges had missed their sum rule), 4 runs (98 to 104 atoms): 1,367 to 2,375 s each on 16 vCPUs (AMD EPYC).", "r²SCAN+rVV10 force constants in VASP, 4 runs (98 to 104 atoms): 586 to 786 s each on 16 vCPUs (AMD EPYC).", "r²SCAN+rVV10 elastic constants in VASP, 6 runs (98 to 104 atoms): 750 to 1,299 s each on 16 vCPUs (AMD EPYC, Intel Xeon).", "HSE06 levels in VASP, 4 runs (98 to 104 atoms): 154 to 225 s each on 16 vCPUs (AMD EPYC, Intel Xeon).", "r²SCAN optical spectrum in VASP, 4 runs (98 to 104 atoms): 403 to 914 s each on 16 vCPUs (AMD EPYC, Intel Xeon)."]}